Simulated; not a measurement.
{"material": "amorphous B₂Hf₂O₇ on GaP", "family": "amorphous insulators on silicon, germanium and other cubic channels", "design": {"channel": "GaP", "host": "Hf", "guest": "B", "share": 0.5, "nitrogen": 0}, "what": "one periodic stack of amorphous B₂Hf₂O₇ and GaP(001), with two interfaces", "formula": "Ga48Hf24B24O96P40", "method": "A stack is periodic, with two abrupt interfaces on GaP(001), and has no native oxide, interlayer, hydrogen or fixed charge. Both of the channel's faces end in Ga. The insulator has just enough extra anions to take the electrons of the faces' cut bonds. The insulator was melted and quenched between the faces by the learned potential PET-MAD, with every mass set to 25 u, under restraints that keep the channel whole, its back bonds free of anions, the anions apart and the film unpolarised. Then r²SCAN relaxed it for up to about eight steps at one k-point, with the channel's inner planes held, and lined up the two sides by the potentials at their atoms. The insulator's edges are medians over 6 cells of the glass alone, which PET-MAD quenched and r²SCAN relaxed. They are from PBE0 with 1/ε∞ of exact exchange, in one snapshot of PET-MAD's zero-point and 300 K vibrations. The channel's edges are HSE06's at r²SCAN's lattice, with the valence edge raised as spin–orbit coupling raises r²SCAN's. The code is our DFT code, but for the channel's lattice and spin–orbit shift and the glass's ε∞, which are VASP's.", "check_against_measurements": {"summary": "This method failed its check, against internal photoemission from one group on 12 channels and photoemission from seven groups on silicon. Between channels, a change in the insulator's conduction edge over the channel's valence edge was 0.68 eV off (root mean square), where 0.5 was allowed and predicting no change gives 0.70. A change of insulator was 0.69 eV off for electrons, against 0.64, and 0.87 for holes, against 0.92. Without silica, both were about twice as far off as predicting no change. Against internal photoemission, the conduction edges of insulators other than silica lay 0.5 eV too low on silicon, on average, and 0.5 eV too high on germanium. Barriers for holes were 0.7 eV too high on average, and Al₂O₃'s and HfO₂'s on silicon 0.9 to 2.3 eV too high. Nine of the alloy channels weren't compared, SiGe among them. The channel's gap, which the barrier for electrons subtracts, is unchecked, as are the density, the permittivity and the bonds.", "properties": {}}, "caveats": ["The potential feels no long-range field, and it sets where the ions near the interface end up, and so the interface's dipole. Melting eight pairs again in r²SCAN moved their mean barriers by up to 0.7 eV, and the standard errors leave that out.", "A stack has a gap if r²SCAN gives it over 0.3 eV at its one k-point. The others are averaged in, and the mean is unsound if they are the majority.", "By our own rule, a cell is partly crystallised if its cations' strongest Bragg peak is over half a perfect crystal's. Glassy ones have 0.15 to 0.4 of it, and some lie between.", "The hybrid's gaps of these glasses can miss those of real films by about 2 eV either way. Silica's is 9.9 eV against a measured 8.9 (Afanas'ev and Stesmans, 2000)."], "this_stack": {"electron_barrier_ev": 2.026, "hole_barrier_ev": 3.058, "r2scan_gap_at_one_k_point_ev": 2.288}, "mean_of_all_stacks": {"electron_barrier_ev": 2.254, "hole_barrier_ev": 2.831, "percent_with_a_gap": 100.0}, "partly_crystallised": false, "strongest_bragg_peak_of_the_cations": 0.189, "mean_atom_of_the_channel_faces": {"bonds_to_insulator_anions": 2.062, "bonds_to_insulator_cations": 0.0, "bonds_along_the_face": 0.0, "share_with_under_four_bonds": 0.0}, "largest_force_left_ev_angstrom": 0.067, "quench_ps": 13.8, "structure_from_learned_potential": {"lattice_angstrom": [[10.9, 0.0, 0.0], [0.0, 10.9, 0.0], [0.0, 0.0, 32.739]], "sites_fractional": [["Ga", 0.0332, 0.0236, 0.4147], ["Ga", 0.2599, 0.2516, 0.4123], ["Ga", 0.9803, 0.5258, 0.4208], ["Ga", 0.2477, 0.7567, 0.4152], ["Ga", 0.4656, 0.9624, 0.4215], ["Ga", 0.7907, 0.2597, 0.4192], ["Ga", 0.5334, 0.5058, 0.4152], ["Ga", 0.732, 0.7383, 0.4076], ["P", 0.121, 0.387, 0.3805], ["P", 0.3821, 0.1183, 0.3754], ["P", 0.1311, 0.8816, 0.3719], ["P", 0.3791, 0.6202, 0.3791], ["P", 0.6349, 0.361, 0.3749], ["P", 0.8871, 0.1257, 0.3743], ["P", 0.6086, 0.8753, 0.374], ["P", 0.8744, 0.6296, 0.3695], ["Ga", 0.0066, 0.2582, 0.3338], ["Ga", 0.2549, 0.0051, 0.3317], ["Ga", 0.0031, 0.7551, 0.3319], ["Ga", 0.2496, 0.5004, 0.3356], ["Ga", 0.5026, 0.248, 0.3334], ["Ga", 0.7482, 0.0002, 0.3343], ["Ga", 0.4943, 0.7453, 0.3327], ["Ga", 0.7491, 0.4955, 0.3325], ["P", 0.125, 0.125, 0.2913], ["P", 0.375, 0.375, 0.2913], ["P", 0.125, 0.625, 0.2913], ["P", 0.375, 0.875, 0.2913], ["P", 0.625, 0.125, 0.2913], ["P", 0.875, 0.375, 0.2913], ["P", 0.625, 0.625, 0.2913], ["P", 0.875, 0.875, 0.2913], ["Ga", 0.0, 0.0, 0.2497], ["Ga", 0.25, 0.25, 0.2497], ["Ga", 0.0, 0.5, 0.2497], ["Ga", 0.25, 0.75, 0.2497], ["Ga", 0.5, 0.0, 0.2497], ["Ga", 0.75, 0.25, 0.2497], ["Ga", 0.5, 0.5, 0.2497], ["Ga", 0.75, 0.75, 0.2497], ["P", 0.125, 0.375, 0.2081], ["P", 0.375, 0.125, 0.2081], ["P", 0.125, 0.875, 0.2081], ["P", 0.375, 0.625, 0.2081], ["P", 0.625, 0.375, 0.2081], ["P", 0.875, 0.125, 0.2081], ["P", 0.625, 0.875, 0.2081], ["P", 0.875, 0.625, 0.2081], ["Ga", 0.0, 0.25, 0.1665], ["Ga", 0.25, 0.0, 0.1665], ["Ga", 0.0, 0.75, 0.1665], ["Ga", 0.25, 0.5, 0.1665], ["Ga", 0.5, 0.25, 0.1665], ["Ga", 0.75, 0.0, 0.1665], ["Ga", 0.5, 0.75, 0.1665], ["Ga", 0.75, 0.5, 0.1665], ["P", 0.125, 0.125, 0.1249], ["P", 0.375, 0.375, 0.1249], ["P", 0.125, 0.625, 0.1249], ["P", 0.375, 0.875, 0.1249], ["P", 0.625, 0.125, 0.1249], ["P", 0.875, 0.375, 0.1249], ["P", 0.625, 0.625, 0.1249], ["P", 0.875, 0.875, 0.1249], ["Ga", 0.9998, 0.9978, 0.0856], ["Ga", 0.2546, 0.2475, 0.0845], ["Ga", 0.0017, 0.4957, 0.0825], ["Ga", 0.2494, 0.7474, 0.0829], ["Ga", 0.5078, 0.9956, 0.0838], ["Ga", 0.7552, 0.2481, 0.0817], ["Ga", 0.4999, 0.5044, 0.0828], ["Ga", 0.7478, 0.7466, 0.0797], ["P", 0.1355, 0.3733, 0.0428], ["P", 0.382, 0.1207, 0.0455], ["P", 0.1222, 0.8764, 0.0442], ["P", 0.3722, 0.6235, 0.0384], ["P", 0.6285, 0.3809, 0.0425], ["P", 0.8862, 0.1189, 0.042], ["P", 0.6284, 0.8836, 0.0366], ["P", 0.8668, 0.6037, 0.0389], ["Ga", 0.03, 0.2326, 0.0022], ["Ga", 0.242, 0.0139, 0.005], ["Ga", 0.9919, 0.7445, 0.0086], ["Ga", 0.2804, 0.4632, 0.9981], ["Ga", 0.5115, 0.2433, 0.0059], ["Ga", 0.7855, 0.9904, 0.9943], ["Ga", 0.4622, 0.7888, 0.0029], ["Ga", 0.7239, 0.4968, 0.9901], ["O", 0.145, 0.2644, 0.8979], ["O", 0.9139, 0.5992, 0.4716], ["O", 0.6411, 0.1797, 0.6085], ["O", 0.1249, 0.7288, 0.6107], ["O", 0.1426, 0.7856, 0.5086], ["O", 0.553, 0.0536, 0.5331], ["B", 0.7507, 0.7703, 0.5256], ["B", 0.5429, 0.9168, 0.5416], ["Hf", 0.7049, 0.0308, 0.5868], ["O", 0.4848, 0.7585, 0.9475], ["O", 0.3465, 0.9073, 0.6668], ["O", 0.2396, 0.8962, 0.5827], ["O", 0.5649, 0.755, 0.6541], ["B", 0.4934, 0.806, 0.7939], ["O", 0.0048, 0.9796, 0.8768], ["O", 0.7285, 0.8288, 0.6944], ["O", 0.7897, 0.3802, 0.5207], ["B", 0.4379, 0.5955, 0.8036], ["O", 0.9183, 0.3057, 0.9694], ["B", 0.5732, 0.2846, 0.6157], ["O", 0.8705, 0.2978, 0.7579], ["O", 0.6078, 0.3948, 0.841], ["B", 0.5167, 0.4864, 0.7421], ["O", 0.8205, 0.0791, 0.5406], ["O", 0.4938, 0.901, 0.8825], ["Hf", 0.5027, 0.0895, 0.882], ["O", 0.3408, 0.0732, 0.7145], ["O", 0.6406, 0.1763, 0.9777], ["Hf", 0.2681, 0.9041, 0.5211], ["O", 0.6188, 0.8199, 0.7903], ["Hf", 0.7257, 0.983, 0.7758], ["O", 0.7544, 0.2823, 0.6955], ["O", 0.2752, 0.7101, 0.9015], ["O", 0.7896, 0.8619, 0.8914], ["O", 0.0538, 0.9558, 0.7689], ["O", 0.0486, 0.6953, 0.9578], ["B", 0.1584, 0.3163, 0.713], ["O", 0.6668, 0.1476, 0.8939], ["B", 0.1399, 0.1399, 0.4821], ["O", 0.1676, 0.1486, 0.9774], ["O", 0.2344, 0.2612, 0.6249], ["O", 0.5858, 0.0672, 0.7529], ["Hf", 0.6474, 0.7993, 0.8575], ["O", 0.1566, 0.1302, 0.4385], ["B", 0.3521, 0.2192, 0.6277], ["O", 0.7452, 0.634, 0.6614], ["Hf", 0.9933, 0.7691, 0.4762], ["O", 0.9936, 0.2929, 0.5751], ["O", 0.1002, 0.2195, 0.7272], ["Hf", 0.7247, 0.4533, 0.6704], ["B", 0.9073, 0.4203, 0.7567], ["O", 0.4473, 0.2878, 0.6127], ["O", 0.9809, 0.9631, 0.4654], ["O", 0.7135, 0.6548, 0.5221], ["O", 0.0537, 0.2198, 0.4943], ["O", 0.3864, 0.3332, 0.9785], ["Hf", 0.0953, 0.3716, 0.6159], ["O", 0.4104, 0.2769, 0.8863], ["O", 0.1029, 0.678, 0.4336], ["B", 0.1269, 0.966, 0.8886], ["B", 0.9829, 0.8555, 0.7718], ["O", 0.8748, 0.4616, 0.8682], ["B", 0.5446, 0.1013, 0.494], ["O", 0.9946, 0.7097, 0.8845], ["O", 0.0431, 0.9273, 0.6158], ["O", 0.096, 0.3964, 0.6849], ["B", 0.3511, 0.0299, 0.6759], ["O", 0.4421, 0.8574, 0.5265], ["O", 0.3247, 0.2416, 0.781], ["Hf", 0.902, 0.2436, 0.5265], ["Hf", 0.8221, 0.0492, 0.8714], ["O", 0.9239, 0.4339, 0.6467], ["B", 0.9742, 0.4352, 0.6841], ["B", 0.8093, 0.2277, 0.7262], ["Hf", 0.9548, 0.8445, 0.9244], ["O", 0.0594, 0.2353, 0.8144], ["O", 0.8659, 0.8614, 0.7474], ["O", 0.1323, 0.9175, 0.9288], ["B", 0.3503, 0.3227, 0.7509], ["O", 0.8285, 0.9572, 0.6221], ["O", 0.3386, 0.8724, 0.4465], ["Hf", 0.019, 0.3297, 0.8624], ["O", 0.5546, 0.9126, 0.5868], ["B", 0.2143, 0.639, 0.6064], ["Hf", 0.7493, 0.5139, 0.4835], ["Hf", 0.4157, 0.0631, 0.769], ["Hf", 0.3331, 0.8738, 0.9172], ["O", 0.5781, 0.0243, 0.462], ["B", 0.6794, 0.7357, 0.6694], ["O", 0.6753, 0.9793, 0.8371], ["O", 0.6549, 0.6112, 0.4352], ["O", 0.8319, 0.105, 0.7333], ["O", 0.3744, 0.0796, 0.9278], ["Hf", 0.9467, 0.615, 0.8336], ["O", 0.2352, 0.9688, 0.8696], ["O", 0.8047, 0.8352, 0.446], ["O", 0.7981, 0.1595, 0.4661], ["O", 0.4082, 0.885, 0.7809], ["O", 0.758, 0.6499, 0.8414], ["O", 0.2758, 0.3571, 0.7198], ["Hf", 0.4276, 0.8179, 0.6234], ["O", 0.941, 0.8704, 0.678], ["O", 0.4827, 0.5885, 0.7639], ["B", 0.4765, 0.3218, 0.4677], ["O", 0.5967, 0.489, 0.7119], ["O", 0.9061, 0.4727, 0.7169], ["Hf", 0.4427, 0.3311, 0.8296], ["O", 0.9895, 0.7564, 0.7957], ["O", 0.5087, 0.2189, 0.4894], ["O", 0.8692, 0.8139, 0.5222], ["O", 0.378, 0.1058, 0.6435], ["O", 0.6727, 0.8763, 0.527], ["O", 0.3349, 0.669, 0.6093], ["O", 0.2148, 0.466, 0.9463], ["O", 0.6131, 0.6525, 0.902], ["O", 0.8383, 0.0482, 0.9424], ["Hf", 0.9989, 0.132, 0.7708], ["O", 0.8601, 0.0685, 0.8098], ["Hf", 0.7932, 0.9826, 0.4835], ["B", 0.137, 0.8518, 0.6039], ["O", 0.5567, 0.4215, 0.4667], ["O", 0.3807, 0.5041, 0.8232], ["Hf", 0.7037, 0.4959, 0.8783], ["O", 0.6331, 0.3904, 0.6245], ["O", 0.851, 0.4072, 0.4375], ["O", 0.4628, 0.7097, 0.8215], ["O", 0.1733, 0.5222, 0.5998], ["O", 0.4753, 0.1384, 0.8249], ["O", 0.714, 0.4203, 0.9367], ["B", 0.9365, 0.9154, 0.6383], ["B", 0.8469, 0.8513, 0.7048], ["O", 0.878, 0.847, 0.9813], ["O", 0.3347, 0.8906, 0.9806], ["O", 0.4665, 0.3737, 0.7559], ["O", 0.097, 0.5091, 0.86], ["B", 0.5766, 0.6759, 0.9418], ["O", 0.3701, 0.3322, 0.4462], ["O", 0.8823, 0.2227, 0.8852], ["Hf", 0.2845, 0.2437, 0.9331], ["Hf", 0.1415, 0.6023, 0.9125], ["Hf", 0.7773, 0.2339, 0.9407], ["O", 0.2144, 0.0709, 0.5059], ["O", 0.6291, 0.6286, 0.9756], ["O", 0.9423, 0.4833, 0.7886]]}, "structure_after_r2scan": {"lattice_angstrom": [[10.9, 0.0, 0.0], [0.0, 10.9, 0.0], [0.0, 0.0, 32.739]], "sites_fractional": [["Ga", 0.0272, 0.0261, 0.4151], ["Ga", 0.256, 0.2535, 0.4119], ["Ga", 0.9788, 0.5273, 0.4224], ["Ga", 0.2441, 0.7573, 0.4176], ["Ga", 0.4624, 0.9644, 0.4214], ["Ga", 0.7869, 0.2636, 0.4184], ["Ga", 0.5285, 0.5078, 0.4155], ["Ga", 0.729, 0.7376, 0.4072], ["P", 0.1185, 0.3881, 0.3804], ["P", 0.3787, 0.1184, 0.3758], ["P", 0.1288, 0.8821, 0.3734], ["P", 0.3758, 0.6225, 0.3799], ["P", 0.6317, 0.3635, 0.3752], ["P", 0.8838, 0.1274, 0.374], ["P", 0.6053, 0.8758, 0.3742], ["P", 0.8733, 0.6288, 0.37], ["Ga", 0.0061, 0.2578, 0.3336], ["Ga", 0.2528, 0.0034, 0.3319], ["Ga", 0.0026, 0.7541, 0.3323], ["Ga", 0.2484, 0.5004, 0.3355], ["Ga", 0.5017, 0.247, 0.3334], ["Ga", 0.7471, 0.9999, 0.3342], ["Ga", 0.4928, 0.7446, 0.3327], ["Ga", 0.7488, 0.4954, 0.3324], ["P", 0.125, 0.125, 0.2913], ["P", 0.375, 0.375, 0.2913], ["P", 0.125, 0.625, 0.2913], ["P", 0.375, 0.875, 0.2913], ["P", 0.625, 0.125, 0.2913], ["P", 0.875, 0.375, 0.2913], ["P", 0.625, 0.625, 0.2913], ["P", 0.875, 0.875, 0.2913], ["Ga", 0.0, 0.0, 0.2497], ["Ga", 0.25, 0.25, 0.2497], ["Ga", 0.0, 0.5, 0.2497], ["Ga", 0.25, 0.75, 0.2497], ["Ga", 0.5, 0.0, 0.2497], ["Ga", 0.75, 0.25, 0.2497], ["Ga", 0.5, 0.5, 0.2497], ["Ga", 0.75, 0.75, 0.2497], ["P", 0.125, 0.375, 0.2081], ["P", 0.375, 0.125, 0.2081], ["P", 0.125, 0.875, 0.2081], ["P", 0.375, 0.625, 0.2081], ["P", 0.625, 0.375, 0.2081], ["P", 0.875, 0.125, 0.2081], ["P", 0.625, 0.875, 0.2081], ["P", 0.875, 0.625, 0.2081], ["Ga", 0.0, 0.25, 0.1665], ["Ga", 0.25, 0.0, 0.1665], ["Ga", 0.0, 0.75, 0.1665], ["Ga", 0.25, 0.5, 0.1665], ["Ga", 0.5, 0.25, 0.1665], ["Ga", 0.75, 0.0, 0.1665], ["Ga", 0.5, 0.75, 0.1665], ["Ga", 0.75, 0.5, 0.1665], ["P", 0.125, 0.125, 0.1249], ["P", 0.375, 0.375, 0.1249], ["P", 0.125, 0.625, 0.1249], ["P", 0.375, 0.875, 0.1249], ["P", 0.625, 0.125, 0.1249], ["P", 0.875, 0.375, 0.1249], ["P", 0.625, 0.625, 0.1249], ["P", 0.875, 0.875, 0.1249], ["Ga", 0.9983, 0.999, 0.0853], ["Ga", 0.2524, 0.2497, 0.0843], ["Ga", 0.9996, 0.4977, 0.0821], ["Ga", 0.2479, 0.7483, 0.0825], ["Ga", 0.5055, 0.9974, 0.0836], ["Ga", 0.7543, 0.2494, 0.0815], ["Ga", 0.4988, 0.5056, 0.0824], ["Ga", 0.7457, 0.7482, 0.0795], ["P", 0.1338, 0.3757, 0.0422], ["P", 0.3785, 0.1223, 0.045], ["P", 0.1192, 0.8771, 0.0434], ["P", 0.3708, 0.6251, 0.0377], ["P", 0.6263, 0.3813, 0.0417], ["P", 0.8844, 0.1209, 0.0415], ["P", 0.6258, 0.8858, 0.0363], ["P", 0.8626, 0.6052, 0.0383], ["Ga", 0.0269, 0.2356, 0.0015], ["Ga", 0.2368, 0.017, 0.0043], ["Ga", 0.9843, 0.7492, 0.0078], ["Ga", 0.2799, 0.464, 0.9971], ["Ga", 0.5097, 0.2421, 0.005], ["Ga", 0.777, 0.9986, 0.9933], ["Ga", 0.4586, 0.7928, 0.0025], ["Ga", 0.7185, 0.4998, 0.9892], ["O", 0.135, 0.2727, 0.8981], ["O", 0.9075, 0.6025, 0.4723], ["O", 0.6259, 0.2091, 0.6038], ["O", 0.1084, 0.744, 0.6078], ["O", 0.1368, 0.7973, 0.5071], ["O", 0.5495, 0.0536, 0.5319], ["B", 0.7397, 0.7693, 0.5228], ["B", 0.5525, 0.9196, 0.5426], ["Hf", 0.7058, 0.0607, 0.5886], ["O", 0.4819, 0.765, 0.9469], ["O", 0.3607, 0.9347, 0.6515], ["O", 0.2229, 0.9088, 0.5786], ["O", 0.5549, 0.7583, 0.6471], ["B", 0.486, 0.8116, 0.7913], ["O", 0.9973, 0.9849, 0.8757], ["O", 0.7141, 0.8422, 0.6893], ["O", 0.7784, 0.3795, 0.5204], ["B", 0.4294, 0.5999, 0.7988], ["O", 0.9133, 0.3082, 0.9691], ["B", 0.5606, 0.3153, 0.6103], ["O", 0.8677, 0.3068, 0.7554], ["O", 0.5995, 0.3973, 0.8399], ["B", 0.5131, 0.4938, 0.7378], ["O", 0.8124, 0.0825, 0.5391], ["O", 0.4862, 0.9038, 0.8808], ["Hf", 0.4955, 0.0921, 0.879], ["O", 0.3424, 0.0688, 0.7091], ["O", 0.6428, 0.1717, 0.9786], ["Hf", 0.2674, 0.9093, 0.5181], ["O", 0.6118, 0.8272, 0.7892], ["Hf", 0.7158, 0.9919, 0.7743], ["O", 0.7586, 0.2954, 0.6912], ["O", 0.2671, 0.7148, 0.9023], ["O", 0.7816, 0.867, 0.8898], ["O", 0.0387, 0.9599, 0.7661], ["O", 0.039, 0.6997, 0.9567], ["B", 0.1525, 0.3154, 0.7092], ["O", 0.6576, 0.1499, 0.8938], ["B", 0.1377, 0.1443, 0.481], ["O", 0.1652, 0.1528, 0.9765], ["O", 0.2248, 0.2775, 0.6179], ["O", 0.5783, 0.077, 0.751], ["Hf", 0.6402, 0.8048, 0.8563], ["O", 0.1511, 0.1329, 0.4376], ["B", 0.3455, 0.2478, 0.6223], ["O", 0.7412, 0.6484, 0.6582], ["Hf", 0.9851, 0.7734, 0.4757], ["O", 0.9768, 0.298, 0.5727], ["O", 0.0973, 0.2203, 0.7259], ["Hf", 0.7231, 0.4686, 0.6663], ["B", 0.9081, 0.4286, 0.7549], ["O", 0.4354, 0.322, 0.6062], ["O", 0.974, 0.9701, 0.4663], ["O", 0.7089, 0.6515, 0.523], ["O", 0.0541, 0.2256, 0.494], ["O", 0.3849, 0.334, 0.977], ["Hf", 0.081, 0.3827, 0.6111], ["O", 0.3996, 0.2809, 0.8831], ["O", 0.0995, 0.6769, 0.4354], ["B", 0.1194, 0.9709, 0.8876], ["B", 0.9656, 0.8609, 0.7691], ["O", 0.8669, 0.467, 0.8673], ["B", 0.5394, 0.1046, 0.4932], ["O", 0.9871, 0.7156, 0.8833], ["O", 0.0363, 0.9462, 0.6156], ["O", 0.0855, 0.3885, 0.6801], ["B", 0.3582, 0.0493, 0.6683], ["O", 0.4361, 0.8592, 0.5419], ["O", 0.321, 0.2488, 0.7762], ["Hf", 0.894, 0.2451, 0.5221], ["Hf", 0.8146, 0.0547, 0.8701], ["O", 0.9175, 0.4519, 0.6446], ["B", 0.9699, 0.4422, 0.6817], ["B", 0.8066, 0.2384, 0.7228], ["Hf", 0.9469, 0.8511, 0.9238], ["O", 0.0529, 0.2382, 0.8134], ["O", 0.8486, 0.8679, 0.7444], ["O", 0.1247, 0.9238, 0.9282], ["B", 0.3462, 0.3296, 0.7458], ["O", 0.8304, 0.0041, 0.6263], ["O", 0.3404, 0.8724, 0.4509], ["Hf", 0.0118, 0.335, 0.8611], ["O", 0.5897, 0.9186, 0.5859], ["B", 0.196, 0.6533, 0.602], ["Hf", 0.7433, 0.5144, 0.4833], ["Hf", 0.4075, 0.0694, 0.7648], ["Hf", 0.3272, 0.8788, 0.9165], ["O", 0.5757, 0.0311, 0.4605], ["B", 0.6682, 0.7472, 0.6639], ["O", 0.6659, 0.9864, 0.8361], ["O", 0.6502, 0.6128, 0.4356], ["O", 0.8229, 0.1156, 0.7313], ["O", 0.3705, 0.0841, 0.9258], ["Hf", 0.9381, 0.6211, 0.833], ["O", 0.2276, 0.9731, 0.8685], ["O", 0.807, 0.8375, 0.4439], ["O", 0.7943, 0.1631, 0.4655], ["O", 0.4027, 0.8922, 0.778], ["O", 0.7495, 0.6537, 0.8402], ["O", 0.2687, 0.3608, 0.7149], ["Hf", 0.4272, 0.8238, 0.6111], ["O", 0.93, 0.8814, 0.6763], ["O", 0.4752, 0.5952, 0.7592], ["B", 0.4701, 0.3233, 0.4675], ["O", 0.6003, 0.4974, 0.7098], ["O", 0.9116, 0.4835, 0.7158], ["Hf", 0.4355, 0.334, 0.827], ["O", 0.9705, 0.7631, 0.7937], ["O", 0.4992, 0.2205, 0.4899], ["O", 0.8566, 0.8183, 0.5212], ["O", 0.3826, 0.1464, 0.643], ["O", 0.6542, 0.8673, 0.5175], ["O", 0.3175, 0.6802, 0.6045], ["O", 0.2106, 0.4708, 0.9458], ["O", 0.6059, 0.6566, 0.9007], ["O", 0.8351, 0.0517, 0.9407], ["Hf", 0.9898, 0.1381, 0.7694], ["O", 0.8504, 0.0763, 0.8082], ["Hf", 0.784, 0.984, 0.4817], ["B", 0.1241, 0.8671, 0.601], ["O", 0.5519, 0.4215, 0.4665], ["O", 0.3738, 0.5063, 0.8179], ["Hf", 0.6953, 0.5003, 0.8766], ["O", 0.6236, 0.4179, 0.621], ["O", 0.8521, 0.4071, 0.439], ["O", 0.4527, 0.7129, 0.8174], ["O", 0.1515, 0.5371, 0.5951], ["O", 0.4668, 0.143, 0.8218], ["O", 0.7073, 0.423, 0.9351], ["B", 0.932, 0.9413, 0.6389], ["B", 0.8319, 0.8622, 0.7013], ["O", 0.8714, 0.8536, 0.981], ["O", 0.3308, 0.8949, 0.9798], ["O", 0.4617, 0.3806, 0.7497], ["O", 0.0889, 0.514, 0.8594], ["B", 0.572, 0.6806, 0.9407], ["O", 0.3639, 0.3352, 0.4462], ["O", 0.874, 0.2281, 0.8841], ["Hf", 0.2789, 0.2484, 0.9316], ["Hf", 0.1334, 0.6063, 0.912], ["Hf", 0.7731, 0.2385, 0.9397], ["O", 0.2153, 0.0758, 0.5042], ["O", 0.6248, 0.632, 0.9743], ["O", 0.9418, 0.4879, 0.7879]]}, "definitions": "The barrier for holes is the channel's valence edge less the insulator's, and that for electrons is the insulator's conduction edge less the channel's. By our own rule, the glass's valence edge passes over one filled level for every 20 anions, which in oxides usually puts it 0.2 to 0.7 eV under the highest, and with nitrogen can put it further. Its conduction edge passes over up to as many empty levels that are spread over fewer than ten atoms.", "run_times": ["r²SCAN and HSE06 on the channel's crystal in our DFT code (8 atoms): 15 s on 16 vCPUs (AMD EPYC).", "melt, quench and vibrations of the glass with PET-MAD, 6 runs (110 atoms): 899 to 1,088 s each on 4 vCPUs (Intel Xeon).", "r²SCAN relaxation of the glass in our DFT code, 6 runs (110 atoms): 247 to 1,365 s each on 16 vCPUs (AMD EPYC, Intel Xeon).", "levels of the glass in our DFT code, once with HSE06 and twice with dielectric-dependent PBE0, 6 runs (110 atoms): 320 to 625 s each on 16 vCPUs (AMD EPYC, Intel Xeon).", "melt and quench of the insulator on the channel with PET-MAD, 10 runs (232 atoms): 1,276 to 3,307 s each on 16 vCPUs (AMD EPYC).", "r²SCAN relaxation of the stack in our DFT code, 10 runs (232 atoms): 201 to 681 s each on 16 vCPUs (AMD EPYC, Intel Xeon)."]}